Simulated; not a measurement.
{"formula": "ZrPt5Zn4", "space_group": "P4/mmm", "property": "Bader charges", "method": {"name": "r²SCAN, with Bader's analysis of the density", "program": "our DFT code", "known_error": "In our tests on over 100 crystals, our DFT code's and VASP's mean charges of an element differed by 0.01 e in the median, and by about 0.3 e at most, in perchlorates, where our DFT code's match a calculation with all the electrons."}, "notes": ["Sites are numbered by element in the order of the structure's list, and are given only where an element's atoms differ by 0.05 e or more.", "A Bader charge is not an oxidation state: in a salt it's usually smaller, and in an alloy it also counts how the atoms share the space.", "Our own script averages the atoms' charges, and gives any maximum of the density on a bond between two like atoms of a non-metal or metalloid to those atoms.", "Electrons between the atoms, as in an electride, count as an atom's unless the density has a maximum there.", "The values leave out spin–orbit coupling."], "caution": "The crystal's structure or ground state is in some doubt; see the notes after the results.", "values": {"mean_charges_e": {"Zr": 1.64, "Pt": -0.86, "Zn": 0.67}, "charges_of_unlike_sites_e": {"Pt1": -0.69, "Pt2": -1.12, "Pt3": -0.7}, "mean_basin_volumes_Å3": {"Zr": 13.1, "Pt": 19.2, "Zn": 10.0}}, "structure": {"cell": {"a": 3.045, "c": 16.1}, "sites": [["Zr", "1a", 0, 0, 0], ["Pt", "1d", 0.5, 0.5, 0.5], ["Pt", "2h", 0.5, 0.5, 0.1201], ["Pt", "2h", 0.5, 0.5, 0.3121], ["Zn", "2g", 0, 0, 0.2165], ["Zn", "2g", 0, 0, 0.4058]], "relaxed_in": "r²SCAN", "starting_structure": "a calculated one from the Alexandria database"}, "ground_state": {"method": "r²SCAN", "program": "our DFT code", "energy_above_hull_meV_per_atom": 75, "magnetic_order": "ferromagnetic", "kind_of_order_is_decided_in_this_method": false}, "notes_on_the_results": {"notes": ["The remaining notes are on the crystal's structure and ground state.", "The magnetic order is undecided, since the lowest states are too close to rank with confidence. DFT often gives a metal weak moments that the real one lacks, so this one's may not be real."]}, "run_times": {"this_property": ["Our DFT code, r²SCAN single point with Bader charges (10 atoms, 576 k-points, spin-polarised): 73 s on 4 vCPUs (AMD EPYC)."]}}